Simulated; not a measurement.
{"formula": "Sr2GaGe3", "space_group": "Cm", "property": "plasma frequency and Fermi velocity", "method": {"name": "r²SCAN", "program": "The DFT code and BoltzTraP2 26.3.1", "known_error": "In our tests on 28 metals, its plasma frequencies missed the measured ones by 13% in the median and were mostly too high, most of all in the magnets Fe and FeSn, at 1.7 and 2.6 times the measured."}, "notes": ["BoltzTraP2 interpolated the bands from 418 irreducible k-points. The sums over the Fermi surface are at 300 K, without spin–orbit coupling. The plasma frequency is Drude's, unscreened. All electrons are taken to have one mean free path λ, which isn't calculated. Correlations that make electrons heavier are left out."], "caution": "The crystal's structure or ground state is in some doubt; see the notes after the results.", "structure": {"cell": {"a": 12.355, "b": 4.174, "c": 7.228, "beta": 125.63}, "sites": [["Sr", "2a", 0, 0, 0], ["Sr", "2a", 0.4975, 0, 0.4965], ["Ga", "2a", 0.2109, 0, 0.879], ["Ge", "2a", 0.2916, 0, 0.6266], ["Ge", "2a", 0.7062, 0, 0.3707], ["Ge", "2a", 0.7861, 0, 0.1167]], "relaxed_in": "r²SCAN", "starting_structure": "a calculated one from the Alexandria database"}, "values": {"plasma_frequency_eV": 3.2, "rms_fermi_velocity_1e5_m_per_s": 5.51, "resistivity_times_mean_free_path_1e-16_ohm_m2": 27.4, "lowest_plasma_frequency_eV": 2.76, "highest_plasma_frequency_eV": 3.57, "resistivity_times_mean_free_path_along_best_axis_1e-16_ohm_m2": 23.2, "resistivity_times_mean_free_path_along_worst_axis_1e-16_ohm_m2": 35.1}, "ground_state": {"method": "r²SCAN", "program": "dft", "energy_above_hull_meV_per_atom": 23, "magnetic_order": "none"}, "notes_on_the_results": {"notes": ["The plasma frequency is 3.57 eV normal to the bc plane, 3.23 along b and 2.76 along c, with a root mean square of 3.20. On their own k-mesh, these sums have 0.33 states per eV and atom at the Fermi level.", "The resistivity times λ is 23.2 × 10⁻¹⁶ Ω m² normal to the bc plane, 26.6 along b and 35.1 along c, with a harmonic mean of 27.4.", "The remaining notes are on the crystal's structure and ground state.", "The crystal's relaxation moved far from the starting structure."]}, "run_times": {"this_property": ["r²SCAN single point with band energies (6 atoms, 288 k-points, bands at 152 k-points): 28 s on 4 vCPUs (AMD EPYC).", "r²SCAN single point with band energies, 2 runs (6 atoms, 288 k-points): 16 s (bands at 320 k-points) and 21 s (bands at 418 k-points) on 16 vCPUs (AMD EPYC).", "BoltzTraP2, band interpolation and Boltzmann transport, 2 runs (6 atoms, 4 bands): 5 s (418 irreducible k-points) and 6 s (152 irreducible k-points) on 4 vCPUs (AMD EPYC).", "Together these used 12 vCPU-minutes."]}}